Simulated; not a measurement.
{"formula": "Ge2Sb2Se5", "space_group": "P-3m1", "property": "surface energy and band edges", "of": {"face": "(0 0 0 1)", "termination": "Se, with Sb at 1.55 Å beneath it as cut"}, "method": {"name": "r²SCAN+rVV10 on a slab, with HSE06 for the band edges that are marked so", "program": "dft", "known_error": "In our tests on ten faces, ionisation energies were on average 0.4 eV off in HSE06 and 0.8 in r²SCAN, and up to 1.1 and 1.7 too low (MgO), and seven faces' affinities 0.3 and 0.4 eV off on average, and up to 0.9 and 1.2; the surface energy is untested."}, "notes": ["Layers, chains or molecules can stay where the learned potential left them, with forces under the limit, so the outer atoms' moves are unsure.", "The cut breaks no bond between nearest neighbours.", "The slab is bare and stoichiometric. A learned potential (PET-OMat) chose its cut and starting positions, from which r²SCAN+rVV10 relaxed it, with its middle held. A reconstruction may have been missed.", "The values leave out spin–orbit coupling."], "caution": "The crystal's structure or ground state is in some doubt; see the notes after the results.", "values": {"surface_energy_J_per_m2": 0.16, "cleavage_energy_meV_per_A2": 20.0, "ionisation_energy_eV": 4.89, "electron_affinity_eV": 4.57, "ionisation_energy_hse06_eV": 4.96, "electron_affinity_hse06_eV": 4.5, "gap_at_face_eV": 0.31, "tensile_surface_stress_averaged_over_directions_N_per_m": 0.1, "outer_atoms_move_out_from_slab_middle_A": {"Se": 0.0}}, "structure": {"cell": {"a": 3.997, "c": 16.174}, "sites": [["Ge", "2d", "1/3", "2/3", 0.0998], ["Sb", "2c", 0, 0, 0.3156], ["Se", "1a", 0, 0, 0], ["Se", "2d", "1/3", "2/3", 0.4114], ["Se", "2d", "1/3", "2/3", 0.8027]], "relaxed_in": "r²SCAN+rVV10", "starting_structure": "a calculated one, made by putting other elements into a structure from the Materials Project or the Crystallography Open Database and relaxing it with the learned potential PET-OMat", "slab": {"atoms": 18, "thickness_A": 32.3, "surface_cell": {"a": 4.0, "b": 4.0, "gamma": 120.0}}}, "ground_state": {"method": "r²SCAN+rVV10", "program": "dft", "energy_above_hull_meV_per_atom": 41, "magnetic_order": "none"}, "notes_on_the_results": {"notes": ["The remaining notes are on the crystal's structure and ground state.", "In r²SCAN+rVV10, a gap as narrow as this crystal's is often half the real one, or less."]}, "run_times": {"this_property": ["The learned potential PET-OMat, first guess at the structure, which DFT may not use (9 atoms): 8 s on 4 vCPUs (AMD EPYC).", "The learned potential PET-OMat, screening and relaxations of candidate slabs, 2 runs (at most 128 atoms): 66 s (1 face) and 3.9 min (14 faces) on 16 vCPUs (Intel Xeon).", "r²SCAN+rVV10 relaxation in a fixed cell (9 atoms, 36 k-points, cell with vacuum, 4 steps): 12 s on 4 vCPUs (Intel Xeon 6975P-C).", "r²SCAN+rVV10 single point, 2 runs (9 atoms): 9 s (64 k-points, cell with vacuum) and 11 s (192 k-points) on 4 vCPUs (Intel Xeon Platinum 8488C).", "r²SCAN+rVV10 relaxation in a fixed cell, 3 runs (cell with vacuum): from 9 s (18 atoms, 36 k-points, 4 steps) to 1.8 min (54 atoms, 12 k-points, 8 steps) on 16 vCPUs (AMD EPYC), summing to 2.9 min.", "r²SCAN+rVV10 single point, 3 runs: from 5 s (9 atoms, 25 k-points, cell with vacuum) to 24 s (9 atoms, 192 k-points) on 4 vCPUs (AMD EPYC), summing to 50 s.", "r²SCAN+rVV10 single point, 3 runs (cell with vacuum): from 15 s (36 atoms, 5 k-points) to 60 s (54 atoms, 16 k-points) on 16 vCPUs (AMD EPYC), summing to 1.8 min.", "r²SCAN+rVV10 single point with band energies, 2 runs (cell with vacuum): 7 s (18 atoms, 64 k-points, bands at 16 k-points) and 80 s (54 atoms, 16 k-points, bands at 14 k-points) on 16 vCPUs (AMD EPYC).", "r²SCAN+rVV10 single point with band energies, 2 runs (9 atoms, bands at 1 k-point): 8 s (98 k-points) and 9 s (144 k-points) on 4 vCPUs (AMD EPYC).", "HSE06 single point with band energies (9 atoms, 98 k-points, bands at 3 k-points): 35 s on 16 vCPUs (AMD EPYC).", "HSE06 single point, 2 runs (cell with vacuum): 12 s (9 atoms, 25 k-points) and 2.0 min (36 atoms, 5 k-points) on 16 vCPUs (AMD EPYC).", "Together these used 3.8 vCPU-hours.", "These runs were for 2 cuts of its faces together."]}}